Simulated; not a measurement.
{"formula": "FeSe2", "space_group": "Pnnm", "property": "the elastic constants, and the bulk, shear and Young's moduli", "method": {"name": "small strains, starting from the crystal as relaxed in revPBE+D3", "program": "our DFT code", "run_in": "revPBE+D3", "as_run": ["Our DFT code strained the relaxed crystal, in revPBE+D3."], "in_general": "The cell is strained slightly along each independent direction, its atoms are relaxed, and the elastic constants are read from the stresses, in the ground state's own method and magnetic order. The moduli are Hill's means for a dense polycrystal at 0 K. They say how a perfect crystal gives at first, and nothing of when it yields or breaks. Our DFT code, VASP or ABINIT gives the forces and stresses, and our own scripts fit the constants to them. Outside our DFT code they also relax the atoms, and they correct VASP's stress for its cutoff."}, "notes": ["Our DFT code strained the relaxed crystal, in revPBE+D3."], "structure": {"cell": {"a": 4.719, "b": 5.694, "c": 3.54}, "sites": [["Fe", "2a", 0, 0, 0], ["Se", "4g", 0.2163, 0.3675, 0]], "relaxed_in": "revPBE+D3", "starting_structure": "a measured one from the Crystallography Open Database"}, "values": {"bulk_modulus_in_GPa": 135, "shear_modulus_in_GPa": 104, "Young's_modulus_in_GPa": 249}, "notes_on_the_results": {"notes": ["Elastic constants in GPa (atoms relaxed under strains of about 1%, x along a and y in the plane of a and b): C₁₁ = 242, C₁₂ = 50.3, C₁₃ = 98.1, C₂₂ = 330, C₂₃ = 44.8, C₃₃ = 259, C₄₄ = 76.8, C₅₅ = 117, C₆₆ = 131.", "A polycrystal, by Hill's mean: bulk modulus 135 GPa, shear modulus 104 GPa, Young's modulus 249 GPa, Poisson's ratio 0.19."]}, "run_times": {"this_calculation": ["Our DFT code, revPBE+D3 relaxation in a fixed cell for the elastic constants, 6 runs (6 atoms, 3,192 k-points, 3 steps): 32 s to 1.8 min each on 16 vCPUs, summing to 5.8 min."]}}